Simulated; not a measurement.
{"formula": "SrCrCuAs2", "space_group": "I-4m2", "property": "Bader charges", "method": {"name": "r²SCAN, with Bader's analysis of the density", "program": "our DFT code", "known_error": "In our tests on over 100 crystals, our DFT code's and VASP's mean charges of an element differed by 0.01 e in the median, and by about 0.3 e at most, in perchlorates, where our DFT code's match a calculation with all the electrons."}, "notes": ["A Bader charge is not an oxidation state: in a salt it's usually smaller, and in an alloy it also counts how the atoms share the space.", "Our own script averages the atoms' charges, and gives any maximum of the density on a bond between two like atoms of a non-metal or metalloid to those atoms.", "Electrons between the atoms, as in an electride, count as an atom's unless the density has a maximum there.", "The remaining notes are on the crystal's structure and ground state.", "r²SCAN puts the magnetic metals Cr, Fe and Co too low in energy beside many of their compounds, so one that has been made can seem unstable, most of all where that element is among its competing phases.", "r²SCAN can give a metal moments that are too large, or that the real one lacks, and can choose the wrong order."], "values": {"mean_charges_e": {"Sr": 1.46, "Cr": 0.86, "Cu": 0.08, "As": -1.2}, "mean_basin_volumes_Å3": {"Sr": 19.7, "Cr": 12.9, "Cu": 14.4, "As": 27.8}}, "structure": {"cell": {"a": 4.066, "c": 12.41}, "sites": [["Sr", "2a", 0, 0, 0], ["Cr", "2c", 0, 0.5, 0.25], ["Cu", "2d", 0, 0.5, 0.75], ["As", "4e", 0, 0, 0.3624]], "relaxed_in": "r²SCAN", "starting_structure": "a guess, made by putting other elements into a known structure and scaling its cell"}, "ground_state": {"method": "r²SCAN", "program": "our DFT code", "energy_above_hull_meV_per_atom": 55, "magnetic_order": "ferromagnetic"}, "run_times": {"this_property": ["Our DFT code, r²SCAN single point with Bader charges (5 atoms, 864 k-points, spin-polarised): 53 s on 4 vCPUs (AMD EPYC)."]}}